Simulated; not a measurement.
{"subject": "Diffusion of one Al adatom at an A step (with a square microfacet) of Ti(0001)", "series": ["Adatoms at an A step (with a square microfacet) of Ti(0001), in which the adatom changes", "Al adatoms at an A step (with a square microfacet) of metals' close-packed faces, in which the substrate's metal changes"], "substrate": "The cell has Ti₁₀₈ and one adatom, in 8.70 × 20.62 Å at 90°, and is 25.1 Å high. It was cut from the hcp crystal (a = 2.901 Å in PBEsol, and r²SCAN+rVV10's c/a of 1.580), with close-packed rows along x, and its lowest 54 atoms are held. The slab is the vicinal (1 0 -1 8) face, whose straight steps have no kinks and lie only four or five rows apart. In PBEsol the slab's moments of over 0.3 μB are of both signs. The clean slab was relaxed in each semilocal method, also from one random shake, which found nothing lower by over 0.02 eV. No other reconstruction was tried, whatever the real face does.", "method": {"PBEsol": "Plane-wave PAW in the DFT code, with a cutoff of 420 eV (the middle of a smooth one), 4 × 2 k-points shifted off Γ, Gaussian smearing of 0.15 eV extrapolated to zero, and a dipole correction. Spin is collinear, with a free moment. Each site and saddle is converged to 0.03 eV/Å on DFT's own forces, and each saddle's DFT curvature along its path is negative or nearly zero, unless a doubt says otherwise. Forces had an SCF tolerance of 1e-6 eV an atom, which is looser than the default. Each energy had the default, and the program's search for lower electronic states. In a magnetic slab that search keeps the order of the slab's moments.", "r²SCAN+rVV10": "Converged in the same way at its own lattice constant (+0.9%), with a cutoff of 450 eV. PBEsol's points didn't give its barriers, so it had a search of its own, from those paths.", "RPBE": "Converged in the same way at its own lattice constant (+2.3%), with a cutoff of 420 eV. Its points began at PBEsol's, and it had no search of its own for other sites or paths.", "search": "The learned potential PET-MAD-S v1.6.0, corrected to this case's 46 PBEsol points, proposed the structures. From 20 unlike places it found 4 sites and traced 3 paths between sites, and 2 exchanges with one surface atom, of which DFT followed the lowest if it came within about 0.6 eV of the hops. Every energy here is DFT's, but which sites a saddle joins, and the stability of each point in other directions, rest on that corrected potential.", "left_out": "The energies have no zero-point or thermal part, and no spin–orbit coupling. The cell is neutral, and the surface has no defects but those named."}, "known_errors": ["Against 5 measured barriers along steps, r²SCAN+rVV10's median error is 35% (0.27 eV), and against 10 measured Ehrlich–Schwoebel barriers it is 0.15 eV (120% of their mean size), with 0.68 eV the worst. PBEsol's are 39% and 136%, and RPBE's 30% and 98%. Always guessing the median measured value would err by 18% and 0.05 eV (44%), so both miss our marks. It was noticed afterwards that one measured descent probably counts from a trap at the step's brink. Counted so, r²SCAN+rVV10's median error falls to 0.10 eV (85%), which still misses. Real steps have kinks, at which descent can be easier. On flat faces, mostly of metals, r²SCAN+rVV10's barriers have a median error of 26% against 87 measurements, which misses our mark of 20%.", "Against 26 measured adsorption energies of metal atoms, nearly all on metals, r²SCAN+rVV10's median error is 26% (0.53 eV; always guessing the measured median gives 15%), and it binds too strongly in 21. That misses our mark of 10%.", "A harder search from other starts, begun on another potential, was made for 7 random cases of this sort (1 slower one had not ended, and may do worse). It changed none of 27 barriers by over 0.03 eV, and 1 more had a value in only one of the searches. Rearranged structures are only met by chance, and it met one over 0.1 eV below the usual search's lowest in none of those cases.", "In 4 random cases at steps, one more layer with a finer k-mesh and more vacuum changed barriers by a mean of 0.02 eV (4% of their mean size) and at most 0.05 eV, and adsorption energies by a mean of 0.01 eV (1% or less of their mean size) and at most 0.01 eV. It changed one case's Ehrlich–Schwoebel barriers by more, from +0.09 to -0.06 eV by a hop, and from -0.07 to -0.16 by exchange. Wider terraces weren't tried. "], "meanings": "An adsorption energy is from the clean slab and the free atom, and is negative where the atom binds. The terrace's hop runs along the step, between the first and second rows behind the edge's own. A barrier for descending counts from the lowest site at the brink, or from the terrace's if the brink has none. An Ehrlich–Schwoebel barrier is the descent's saddle less that of the terrace's hop. In an exchange the adatom takes the place of an atom of the edge, and pushes it out to the step's foot. Exchange on the terrace and along the foot isn't covered, though on some (100) faces it is the terrace's easier move.", "energies_eV": {"barrier for hopping on the terrace": {"PBEsol": 0.115, "RPBE": 0.147}, "barrier for hopping along the step's foot": {"PBEsol": 0.36, "r²SCAN+rVV10": 0.427, "RPBE": 0.366}, "barrier for descending by a hop": {"PBEsol": 1.13, "r²SCAN+rVV10": 1.105, "RPBE": 1.084}, "Ehrlich–Schwoebel barrier, by a hop": {"PBEsol": 0.965, "RPBE": 0.853}, "barrier for descending by exchange": {"PBEsol": 0.252, "r²SCAN+rVV10": 0.198, "RPBE": 0.308}, "Ehrlich–Schwoebel barrier, by exchange": {"PBEsol": 0.087, "RPBE": 0.078}, "energy at the step's foot, from the terrace": {"PBEsol": -0.576, "RPBE": -0.573}, "adsorption energy at the step's foot": {"PBEsol": -4.473, "r²SCAN+rVV10": -4.453, "RPBE": -3.807}}, "not_found": ["r²SCAN+rVV10 has no barrier for hopping on the terrace, as its search found no stable site or no path for that."], "agreement_between_methods": ["The barrier for hopping along the step's foot spans 0.067 eV among these 3 methods, or 17% of their mean size.", "The adsorption energy at the step's foot spans 0.666 eV among these 3 methods, or 16% of their mean size.", "Of descent by a hop and descent by exchange, descent by exchange is lower in PBEsol, r²SCAN+rVV10 and RPBE.", "They agree on the sign of each energy that more than one of them gives."], "rates_per_second": {"about": "At 25, 100, 250 and 400 °C, for crossing one copy of that saddle from the site that its barrier counts from, by transition-state theory with no tunnelling or recrossing. Every method takes PBEsol's prefactors, which treat the adatom alone, on a held slab, as a quantum harmonic oscillator. The prefactors haven't been checked against measurements, and an error of 0.1 eV in a barrier changes a rate 49-fold at 25 °C and 5.6-fold at 400 °C.", "hopping on the terrace": {"prefactor": "4.3e12, 4.3e12, 4.3e12, 4.3e12 (from vibrations of 3.5, 4.2 and 7.8 THz at the site, and 3.4 and 7.8 THz across the saddle)", "note": "The barrier is under 3 kT from 250 °C in PBEsol, and from 400 °C in RPBE. The motion is then no longer by separate hops, and the rate is only a scale.", "PBEsol": "4.9e10, 1.2e11, 3.3e11, 5.9e11", "RPBE": "1.4e10, 4.4e10, 1.6e11, 3.4e11", "fastest_over_slowest": "3.5, 2.7, 2, 1.7"}, "hopping along the step's foot": {"prefactor": "4.7e12, 4.7e12, 4.6e12, 4.6e12 (from vibrations of 4.4, 5.3 and 7.3 THz at the site, and 5.1 and 7.2 THz across the saddle)", "PBEsol": "3.9e6, 6.4e7, 1.6e9, 9.3e9", "r²SCAN+rVV10": "2.9e5, 8.0e6, 3.6e8, 2.9e9", "RPBE": "3.1e6, 5.3e7, 1.4e9, 8.4e9", "fastest_over_slowest": "14, 8, 4.4, 3.2"}, "descending by a hop": {"prefactor": "7.6e12, 7.5e12, 7.4e12, 7.4e12 (from vibrations of 2.5, 3.8 and 8.4 THz at the site, and 1.5 and 7.6 THz across the saddle)", "PBEsol": "6.0e-7, 4.1e-3, 9.6e1, 2.6e4", "r²SCAN+rVV10": "1.6e-6, 8.9e-3, 1.7e2, 3.9e4", "RPBE": "3.6e-6, 1.7e-2, 2.7e2, 5.7e4", "fastest_over_slowest": "6, 4.2, 2.8, 2.2"}, "descending by exchange": {"prefactor": "4.3e12, 4.3e12, 4.3e12, 4.3e12 (assumed to be that for hopping on the terrace, so these rates may be tenfold off or more)", "PBEsol": "2.4e8, 1.7e9, 1.6e10, 5.5e10", "r²SCAN+rVV10": "1.9e9, 9.1e9, 5.3e10, 1.4e11", "RPBE": "2.7e7, 3.0e8, 4.6e9, 2.1e10", "fastest_over_slowest": "72, 31, 11, 6.7"}}, "sites_and_saddles_in_PBEsol": {"terrace site": {"nearest_neighbours_A": "2 Ti at 2.62, 1 Ti at 2.71", "distance_beyond_the_edge's_row_A": -3.07, "height_over_the_edge's_row_A": 2.04, "most_displaced_atom_of_the_slab": "Ti, by 0.18 Å", "adatom's_Hirshfeld_moment_muB_along_the_top_layer's": 0.0, "change_in_the_work_function_eV": -0.01, "atoms_around_the_adatom_A": "Al 0.00 0.00 0.00; Ti 1.46 1.11 -1.88; Ti -1.47 1.10 -1.87; Ti 0.00 -1.39 -2.32; Ti 0.00 3.29 -1.22; Ti 2.89 -1.47 -2.22; Ti -2.90 -1.47 -2.22"}, "saddle on the terrace": {"energy_over_the_terrace_site_eV": 0.115, "nearest_neighbours_A": "1 Ti at 2.55, 1 Ti at 2.74, 1 Ti at 2.75", "distance_beyond_the_edge's_row_A": -3.59, "height_over_the_edge's_row_A": 2.05, "most_displaced_atom_of_the_slab": "Ti, by 0.27 Å", "adatom's_Hirshfeld_moment_muB_along_the_top_layer's": 0.0, "change_in_the_work_function_eV": -0.02, "adatom's_rough_share_of_the_motion_along_the_path": 0.78, "atoms_around_the_adatom_A": "Al 0.00 0.00 0.00; Ti -0.01 1.70 -1.90; Ti 1.40 -0.87 -2.19; Ti -1.43 -0.87 -2.18; Ti 2.75 1.55 -1.53; Ti -2.78 1.55 -1.53"}, "site at the brink": {"energy_over_the_terrace_site_eV": -0.05, "nearest_neighbours_A": "1 Ti at 2.49, 2 Ti at 2.77", "distance_beyond_the_edge's_row_A": -1.52, "height_over_the_edge's_row_A": 2.02, "most_displaced_atom_of_the_slab": "Ti, by 0.39 Å", "adatom's_Hirshfeld_moment_muB_along_the_top_layer's": 0.0, "change_in_the_work_function_eV": 0.07, "atoms_around_the_adatom_A": "Al 0.00 0.00 0.00; Ti 0.00 -0.37 -2.47; Ti -1.37 1.84 -1.55; Ti 1.37 1.84 -1.55; Ti -2.78 -0.46 -1.94; Ti 2.78 -0.46 -1.94; Ti -1.47 -2.94 -2.57; Ti 1.47 -2.94 -2.57"}, "saddle of the descent by a hop": {"energy_over_the_terrace_site_eV": 1.08, "nearest_neighbours_A": "1 Ti at 2.45", "distance_beyond_the_edge's_row_A": 1.01, "height_over_the_edge's_row_A": 1.62, "most_displaced_atom_of_the_slab": "Ti, by 0.54 Å", "adatom's_Hirshfeld_moment_muB_along_the_top_layer's": -0.04, "change_in_the_work_function_eV": -0.01, "adatom's_rough_share_of_the_motion_along_the_path": 0.93, "atoms_around_the_adatom_A": "Al 0.00 0.00 0.00; Ti 0.00 -0.86 -2.29; Ti 2.75 -0.52 -1.70; Ti -2.75 -0.52 -1.70; Ti 0.00 1.68 -3.35; Ti 1.60 -2.95 -2.18; Ti -1.60 -2.95 -2.18"}, "saddle of the descent by exchange": {"energy_over_the_terrace_site_eV": 0.202, "nearest_neighbours_A": "1 Ti at 2.62, 1 Ti at 2.65, 1 Ti at 2.75, 1 Ti at 2.90", "distance_beyond_the_edge's_row_A": -0.89, "height_over_the_edge's_row_A": 1.67, "most_displaced_atom_of_the_slab": "Ti, by 0.87 Å", "adatom's_Hirshfeld_moment_muB_along_the_top_layer's": 0.0, "change_in_the_work_function_eV": 0.06, "adatom's_rough_share_of_the_motion_along_the_path": 0.35, "atoms_around_the_adatom_A": "Al 0.00 0.00 0.00; Ti -0.79 2.01 -1.48; Ti 1.12 -1.19 -2.08; Ti -1.70 -0.98 -1.93; Ti 2.30 1.19 -1.31; Ti -3.38 1.14 -1.32; Ti 0.86 1.01 -3.58"}, "site at the step's foot": {"energy_over_the_terrace_site_eV": -0.576, "nearest_neighbours_A": "2 Ti at 2.70, 1 Ti at 2.76, 2 Ti at 2.88", "distance_beyond_the_edge's_row_A": 2.63, "height_over_the_edge's_row_A": -0.03, "most_displaced_atom_of_the_slab": "Ti, by 0.12 Å", "adatom's_Hirshfeld_moment_muB_along_the_top_layer's": 0.01, "change_in_the_work_function_eV": 0.05, "atoms_around_the_adatom_A": "Al 0.00 0.00 0.00; Ti -1.44 -0.37 -2.25; Ti 1.44 -0.37 -2.25; Ti 0.00 2.11 -1.78; Ti -1.41 -2.45 -0.56; Ti 1.41 -2.45 -0.56; Ti -2.88 2.08 -1.61; Ti 2.88 2.08 -1.61; Ti 0.00 -2.85 -2.84"}, "saddle along the step's foot": {"energy_over_the_terrace_site_eV": -0.216, "nearest_neighbours_A": "1 Ti at 2.60, 2 Ti at 2.83, 1 Ti at 2.86", "distance_beyond_the_edge's_row_A": 2.94, "height_over_the_edge's_row_A": -0.07, "most_displaced_atom_of_the_slab": "Ti, by 0.20 Å", "adatom's_Hirshfeld_moment_muB_along_the_top_layer's": 0.01, "change_in_the_work_function_eV": 0.07, "adatom's_rough_share_of_the_motion_along_the_path": 0.8, "atoms_around_the_adatom_A": "Al 0.00 0.00 0.00; Ti 0.00 -0.79 -2.48; Ti 1.38 1.77 -1.73; Ti -1.38 1.77 -1.73; Ti 0.00 -2.78 -0.68; Ti 2.83 -0.70 -2.21; Ti -2.83 -0.70 -2.21; Ti -2.86 -2.85 -0.52; Ti 2.86 -2.85 -0.52"}}, "clean_surface": {"work_function_eV": {"PBEsol": 4.03, "r²SCAN+rVV10": 3.87, "RPBE": 3.72}, "largest_Hirshfeld_moment_of_an_atom_muB": {"PBEsol": 0.54, "r²SCAN+rVV10": 1.8, "RPBE": 1.23}}, "free_atom": {"moment_muB": {"PBEsol": 1.0, "r²SCAN+rVV10": 1.0, "RPBE": 1.0}}, "run_times": ["r²SCAN+rVV10 relaxation of a bulk metal in the DFT code (2 atoms): 12 s on 8 vCPUs (AMD EPYC).", "r²SCAN+rVV10 relaxation of a clean slab (108 atoms): 258 s on one H100.", "PBEsol relaxation of a bulk metal in the DFT code (2 atoms): 9 s on 8 vCPUs (AMD EPYC).", "PBEsol relaxation of a clean slab (108 atoms): 36 s on one H100.", "PBEsol relaxation of a clean slab (108 atoms): 3,318 s on 16 vCPUs (Intel Xeon 6975P-C).", "search for sites and paths on the learned potential PET-MAD-S v1.6.0 (109 atoms): 506 s on 8 vCPUs (Intel Xeon).", "PBEsol single points that steer the search in the DFT code, 10 runs (109 atoms): 36 to 88 s each on one H100.", "search for sites and paths on the learned potential PET-MAD-S v1.6.0, corrected to the DFT points so far, 7 runs (109 atoms): 269 to 2,073 s each on 8 vCPUs (AMD EPYC, Intel Xeon).", "PBEsol points that settle a minimum, and its search for lower states, in the DFT code, 3 runs (109 atoms): 83 to 123 s each on one H100.", "PBEsol points that settle a saddle, and its search for lower states, in the DFT code, 5 runs (109 atoms): 104 to 167 s each on one H100.", "PBEsol single point of a clean slab, with the search for lower states, in the DFT code (108 atoms): 70 s on one H100.", "PBEsol states of a free atom in the DFT code (1 atoms): 65 s on 8 vCPUs (AMD EPYC).", "PBEsol single points for the adatom's vibrations in the DFT code, 6 runs (109 atoms): 57 to 87 s each on one H100.", "r²SCAN+rVV10 single point of a clean slab, with the search for lower states, in the DFT code (108 atoms): 91 s on one H100.", "r²SCAN+rVV10 states of a free atom in the DFT code (1 atoms): 222 s on 8 vCPUs (AMD EPYC).", "r²SCAN+rVV10 points that settle a minimum, and its search for lower states, in the DFT code, 4 runs (109 atoms): 101 to 194 s each on one H100.", "r²SCAN+rVV10 points that settle a saddle, and its search for lower states, in the DFT code, 9 runs (109 atoms): 56 to 153 s each on one H100.", "r²SCAN+rVV10 single points that steer the search in the DFT code, 9 runs (109 atoms): 21 to 43 s each on one H100.", "RPBE relaxation of a bulk metal in the DFT code (2 atoms): 9 s on 8 vCPUs (AMD EPYC).", "RPBE relaxation of a clean slab, 2 runs (108 atoms): 24 to 63 s each on one H100.", "RPBE single point of a clean slab, with the search for lower states, in the DFT code (108 atoms): 40 s on one H100.", "RPBE states of a free atom in the DFT code (1 atoms): 41 s on 8 vCPUs (AMD EPYC).", "RPBE points that settle a minimum, and its search for lower states, in the DFT code, 3 runs (109 atoms): 71 to 106 s each on one H100.", "RPBE points that settle a saddle, and its search for lower states, in the DFT code, 5 runs (109 atoms): 68 to 126 s each on one H100."]}